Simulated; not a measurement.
{"formula": "HfS2", "space_group": "P-3m1", "property": "a dopant's or impurity's charge states, levels and formation energy", "of": {"defect": "Bi on S's site"}, "series": ["Guests on S's site in HfS2 (P-3m1)", "Bi on S's site in different crystals"], "results": {"r²SCAN+rVV10": {"method": {"name": "r²SCAN+rVV10 supercell at one k-point, searched from several starting structures in PBEsol, corrected for its size, and set against HSE06's band edges, with the energies of the states that are stable or nearly so from a larger supercell of 108 atoms at four k-points", "program": "VASP 6.6.1 for the supercells and the alignment of the band edges, and our DFT code for the host's permittivities, gap in HSE06 and competing phases, with our own scripts for the search, the relaxations and the size correction", "known_error": "As it's run here, 23 levels of single acceptors were 0.20 eV from measured ones on average, or 48% of their mean depth, and mostly too deep. It gave no value for 1 more, which may be the harder ones. The tests of the method as it's run here weren't blind: the calculation, and our rules for which values count, were refined after results on those cases had been seen, though nothing was fitted to them. With earlier builds and no larger supercell, a blind test missed our pass mark on 15 acceptors, whose depths were 0.20 eV from measured ones on average (75% of the mean depth), and mostly too large. Formation energies were checked only for 8 interstitial 3d metals in Si, and were 0.43 eV (16%) from measured ones on average, and mostly too low.", "formation_energies": "They are VASP's, all lowered by 0.04 eV, which is our DFT code's difference from it on single points at a charge of +1, each with its own elements. That is because VASP's PAW files here are lighter."}, "values": {"host_band_gap_in_HSE06_eV": 1.85, "stable_charges": [5, 4, 3, 1, 0, -1], "further_charges_may_be_stable": true, "transition_levels": [{"charges": "+5/+4", "above_valence_band_eV": 0.23, "below_conduction_band_eV": 1.62}, {"charges": "+4/+3", "above_valence_band_eV": 0.44, "below_conduction_band_eV": 1.41}, {"charges": "+3/+1", "above_valence_band_eV": 0.88, "below_conduction_band_eV": 0.98}, {"charges": "+1/0", "above_valence_band_eV": 1.25, "below_conduction_band_eV": 0.6}, {"charges": "0/-1", "above_valence_band_eV": 1.33, "below_conduction_band_eV": 0.52}], "formation_energy_with_fermi_level_at_valence_band_top_eV": {"+5": -1.63, "+4": -1.4, "+3": -0.96, "+2": -0.06, "+1": 0.79, "0": 2.04, "-1": 3.37}, "formation_energy_with_fermi_level_in_mid_gap_eV": 1.72, "growth_for_these_energies": {"favours_the_defect": "most", "chemical_potentials_from_elements_at_0_K_eV": {"Bi": 0.0, "S": -1.82}, "in_equilibrium_with": ["elemental Bi", "solid Hf₃S₅ (structure from our own calculations)"]}, "unpaired_electrons": {"+5": 0, "+4": 1, "+3": 0, "+1": 2, "0": 1, "-1": 0}}, "bader_charges": {"method": "Bader's partition of r²SCAN+rVV10's density in our DFT code, on VASP's structures and spins, in units of e. They are usually much smaller than formal charges.", "by_the_cell's_charge": {"+5": {"guest": 1.43, "atom_that_it_replaces": -1.12, "nearest_neighbours": [{"element": "S", "count": 5, "mean_charge": -1.08, "in_the_perfect_crystal": -1.12}]}, "+4": {"guest": 1.17, "atom_that_it_replaces": -1.12, "nearest_neighbours": [{"element": "S", "count": 5, "mean_charge": -1.1, "in_the_perfect_crystal": -1.12}]}, "+3": {"guest": 0.85, "atom_that_it_replaces": -1.12, "nearest_neighbours": [{"element": "Hf", "count": 1, "mean_charge": 2.1, "in_the_perfect_crystal": 2.25}, {"element": "S", "count": 5, "mean_charge": -1.12, "in_the_perfect_crystal": -1.12}]}, "+1": {"guest": -0.03, "atom_that_it_replaces": -1.12, "nearest_neighbours": [{"element": "Hf", "count": 3, "mean_charge": 2.11, "in_the_perfect_crystal": 2.25}, {"element": "S", "count": 9, "mean_charge": -1.13, "in_the_perfect_crystal": -1.12}]}, "0": {"guest": -0.37, "atom_that_it_replaces": -1.12, "nearest_neighbours": [{"element": "Hf", "count": 3, "mean_charge": 2.08, "in_the_perfect_crystal": 2.25}, {"element": "S", "count": 5, "mean_charge": -1.14, "in_the_perfect_crystal": -1.12}]}, "−1": {"guest": -0.69, "atom_that_it_replaces": -1.12, "nearest_neighbours": [{"element": "Hf", "count": 3, "mean_charge": 2.05, "in_the_perfect_crystal": 2.25}, {"element": "S", "count": 3, "mean_charge": -1.14, "in_the_perfect_crystal": -1.12}]}}}, "second_code": {"method": "Our DFT code repeated the stable states in r²SCAN+rVV10 as single points on VASP's structures and spins, with its own PAW files and its own energies of the elements. It then searched each for a lower electronic state, with the spin free and the atoms held. The structures, the band edges, any change in a larger supercell and any hydrogen-like estimate are taken from the first calculation, so those aren't checked.", "levels_above_valence_band": {"(+5/+4)": {"VASP_eV": 0.23, "dft_eV": 0.24, "difference_as_percent_of_the_gap": 0.5}, "(+4/+3)": {"VASP_eV": 0.44, "dft_eV": 0.44, "difference_as_percent_of_the_gap": -0.1}, "(+3/+1)": {"VASP_eV": 0.88, "dft_eV": 0.85, "difference_as_percent_of_the_gap": -1.1}, "(+1/0)": {"VASP_eV": 1.25, "dft_eV": 1.22, "difference_as_percent_of_the_gap": -1.4}, "(0/−1)": {"VASP_eV": 1.33, "dft_eV": 1.3, "difference_as_percent_of_the_gap": -1.7}}, "formation_energy_from_the_elements_in_mid_gap": {"VASP_eV": 3.58, "dft_eV": 3.54, "difference_as_percent": -1.1}, "search_by_charge": {"+5": "It found no state more than 0.05 eV lower.", "+4": "It found no state more than 0.05 eV lower.", "+3": "It found no state more than 0.05 eV lower.", "+1": "It found no state more than 0.05 eV lower.", "0": "It found no state more than 0.05 eV lower.", "−1": "It found no state more than 0.05 eV lower."}}, "g0w0": {"method": "Our DFT code ran G₀W₀ from r²SCAN, without spin–orbit coupling, on the host's own cell, with a k-mesh of 5×5×3, and on the defect's closed shells, with the supercell's 54 sites and one k-point. A closed shell's quasiparticle gives the level with the atoms held, and our own code corrects that for the cell's size, taking its charge as a point. VASP's energy of the relaxation that follows is added where an electron leaves, and subtracted where one arrives. A level that takes several electrons at once is the mean of its steps. These levels weren't converged in the cell's size or checked against measurements, and a d or f level can depend strongly on the functional from which G₀W₀ starts.", "host's_gap_eV": 2.16, "levels": {"(+5/+4)": {"r²SCAN+rVV10's_level_as_percent_of_HSE06's_gap": 13, "G₀W₀'s_level_above_its_valence_band_eV": 0.39, "as_percent_of_its_gap": 18, "steps": [{"from_charge": 5, "to_charge": 4, "G₀W₀'s_level_with_the_atoms_held_eV": 1.52, "r²SCAN+rVV10's_relaxation_energy_eV": 0.25, "change_in_a_larger_supercell_eV": -0.87}]}, "(+4/+3)": {"r²SCAN+rVV10's_level_as_percent_of_HSE06's_gap": 24, "G₀W₀'s_level_above_its_valence_band_eV": 0.43, "as_percent_of_its_gap": 20, "steps": [{"from_charge": 3, "to_charge": 4, "G₀W₀'s_level_with_the_atoms_held_eV": 0.41, "r²SCAN+rVV10's_relaxation_energy_eV": 0.51, "change_in_a_larger_supercell_eV": -0.49}]}, "(0/−1)": {"r²SCAN+rVV10's_level_as_percent_of_HSE06's_gap": 72, "G₀W₀'s_level_above_its_valence_band_eV": 1.55, "as_percent_of_its_gap": 72, "steps": [{"from_charge": -1, "to_charge": 0, "G₀W₀'s_level_with_the_atoms_held_eV": 1.31, "r²SCAN+rVV10's_relaxation_energy_eV": 0.4, "change_in_a_larger_supercell_eV": -0.15}]}}}}, "HSE06": {"method": {"name": "HSE06 supercell at one k-point, with the atoms relaxed from where r²SCAN+rVV10 left them after a search in PBEsol, and corrected for its size, with r²SCAN+rVV10's changes of energy in a larger supercell of 108 atoms at four k-points", "program": "Our DFT code, after the semilocal runs in VASP 6.6.1, with our own scripts for the search, the relaxations and the size correction", "known_error": "As it's run here, 22 levels of single acceptors were 0.12 eV from measured ones on average, or 29% of their mean depth. It gave no value for 2 more, which may be the harder ones. The tests of the method as it's run here weren't blind: the calculation, and our rules for which values count, were refined after results on those cases had been seen, though nothing was fitted to them."}, "values": {"host_band_gap_eV": 1.86, "stable_charges": [5, 4, 3, 1, 0, -1], "further_charges_may_be_stable": true, "transition_levels": [{"charges": "+5/+4", "above_valence_band_eV": 0.27, "below_conduction_band_eV": 1.6}, {"charges": "+4/+3", "above_valence_band_eV": 0.49, "below_conduction_band_eV": 1.38}, {"charges": "+3/+1", "above_valence_band_eV": 0.94, "below_conduction_band_eV": 0.93}, {"charges": "+1/0", "above_valence_band_eV": 1.26, "below_conduction_band_eV": 0.61}, {"charges": "0/-1", "above_valence_band_eV": 1.35, "below_conduction_band_eV": 0.51}], "capture_of_a_carrier": {"check_of_the_relaxation_energy": {"method": "r²SCAN+rVV10 in VASP, on its own structures, corrected for each cell's size", "in_the_first_supercell_at_one_k_point_eV": 0.4, "in_108_atoms_with_four_k_points_eV": 0.35}, "charge_before": -1, "captures": "hole", "zero_phonon_line_eV": 1.35, "relaxation_energy_eV": 0.41, "mean_phonon_energy_meV": 23, "huang_rhys_factor": 17.6, "classical_barrier_to_nonradiative_capture_eV": 0.54, "emission_peak_if_radiative_eV": 0.94, "emission_width_at_300_K_eV": 0.36}}}, "DD-RSH-CAM": {"method": {"name": "DD-RSH-CAM supercell at one k-point, with the atoms relaxed from where r²SCAN+rVV10 left them after a search in PBEsol, and corrected for its size, with r²SCAN+rVV10's changes of energy in a larger supercell of 108 atoms at four k-points", "program": "Our DFT code, after the semilocal runs in VASP 6.6.1, with our own scripts for the search, the relaxations and the size correction", "known_error": "As it's run here, 20 levels of single acceptors were 0.53 eV from measured ones on average, or 122% of their mean depth, and mostly too deep. We count that as a miss. It gave no value for 4 more, which may be the harder ones. The tests of the method as it's run here weren't blind: the calculation, and our rules for which values count, were refined after results on those cases had been seen, though nothing was fitted to them."}, "values": {"host_band_gap_eV": 2.07, "stable_charges": [5, 4, 3, 1, 0, -1], "further_charges_may_be_stable": true, "transition_levels": [{"charges": "+5/+4", "above_valence_band_eV": 0.37, "below_conduction_band_eV": 1.7}, {"charges": "+4/+3", "above_valence_band_eV": 0.61, "below_conduction_band_eV": 1.46}, {"charges": "+3/+1", "above_valence_band_eV": 1.08, "below_conduction_band_eV": 0.98}, {"charges": "+1/0", "above_valence_band_eV": 1.38, "below_conduction_band_eV": 0.68}, {"charges": "0/-1", "above_valence_band_eV": 1.47, "below_conduction_band_eV": 0.59}], "capture_of_a_carrier": {"check_of_the_relaxation_energy": {"method": "r²SCAN+rVV10 in VASP, on its own structures, corrected for each cell's size", "in_the_first_supercell_at_one_k_point_eV": 0.4, "in_108_atoms_with_four_k_points_eV": 0.35}, "charge_before": -1, "captures": "hole", "zero_phonon_line_eV": 1.47, "relaxation_energy_eV": 0.39, "mean_phonon_energy_meV": 23, "huang_rhys_factor": 16.7, "classical_barrier_to_nonradiative_capture_eV": 0.76, "emission_peak_if_radiative_eV": 1.08, "emission_width_at_300_K_eV": 0.34}}}}, "formation_energy_from_the_elements_in_mid_gap": {"about": "The guest comes from its element at 0 K, and any atom that it replaces returns to its own, so no compound limits their chemical potentials. The Fermi level is in the middle of HSE06's gap, and each method has its own lowest charge there. The elements have r²SCAN's structures and magnetic orders in each method, but for weak moments and moves worth under 0.05 eV, and any change that r²SCAN found in a larger supercell is added in each. Unless it's noted otherwise, the r²SCAN and rev-vdW-DF2 values are VASP's, shifted by our DFT code's difference from it on single points in r²SCAN. The HSE06 value comes from the same code and supercells as its levels, with no dispersion forces. The rev-vdW-DF2 value comes from single points in VASP on r²SCAN's structures and spins, at each charge within 0.5 eV of the lowest in r²SCAN. HSE06's and rev-vdW-DF2's formation energies haven't been checked against measurements. The charge in mid-gap is +1 in r²SCAN+rVV10, +3 in HSE06, +3 in rev-vdW-DF2.", "r²SCAN+rVV10": {"program": "VASP, shifted towards our DFT code", "charge": 1, "energy_eV": 3.54}, "HSE06": {"program": "our DFT code", "charge": 3, "energy_eV": 3.59, "by_charge_with_fermi_level_at_valence_band_top_eV": {"+5": 0.04, "+4": 0.31, "+3": 0.79, "+1": 2.67, "0": 3.93, "−1": 5.28}}, "rev-vdW-DF2": {"program": "VASP, shifted towards our DFT code", "charge": 3, "energy_eV": 3.28}, "agreement": {"on_the_sign": "they agree", "spread_eV": 0.31, "spread_as_percent_of_the_mean_size": 9}}, "explaining_quantities": {"about": "These are for the first supercell, and the charges that came out stable, except those whose energy is only an estimate. Each functional relaxes from the last one's structure, and stops once it's predicted to gain under 8 meV more (16 in r²SCAN, after its first step), so distances may be a few hundredths of an Å off its own minimum, or still the last one's. One k-point can split bonds that should be equal, by as much as 6% for a soft centre in a narrow gap, and so a splitting of that size doesn't show a real distortion. A guest's move off its site may be false too. Orbitals are Kohn–Sham ones at the supercell's one k-point, which misses the band edges, and count from that functional's own valence-band top with no correction for the cell's charge, so they aren't transition levels. The nearest atoms needn't all be bonded.", "host_band_edges_on_r²SCAN+rVV10's_structure_with_the_mean_potentials_aligned": {"r²SCAN+rVV10": {"valence_band_top_eV": 0.0, "conduction_band_bottom_eV": 1.35}, "HSE06": {"valence_band_top_eV": -0.3, "conduction_band_bottom_eV": 1.55}}, "host_static_permittivity_in_r²SCAN_principal_values": [5.4, 35.5, 35.5], "r²SCAN+rVV10": {"moments_and_shares": "within VASP's atomic spheres", "nearest_atoms_of_the_replaced_atom_Å": {"Hf": [2.54, 2.54, 2.54]}, "by_charge": {"+5": {"nearest_atoms_Å": {"S": [2.61, 2.63, 2.64, 2.82, 2.82]}, "guest_off_its_site_Å": 2.4, "largest_move_of_a_host_atom_Å": 0.72, "the_cell's_moment_μB": 0, "highest_filled_orbital": {"eV": -0.4, "percent_on_the_guest": 1}, "lowest_empty_orbital": {"eV": 0.87, "percent_on_the_guest": 19}}, "+4": {"nearest_atoms_Å": {"S": [2.68, 2.7, 2.78, 2.79, 2.9]}, "guest_off_its_site_Å": 2.13, "largest_move_of_a_host_atom_Å": 0.65, "the_cell's_moment_μB": 1, "moment_on_the_guest_μB": 0.2, "highest_filled_orbital": {"eV": 0.19, "percent_on_the_guest": 27}, "lowest_empty_orbital": {"eV": 0.78, "percent_on_the_guest": 29}}, "+3": {"nearest_atoms_Å": {"S": [2.74, 2.75, 2.78, 2.8, 3.27], "Hf": [3.25]}, "guest_off_its_site_Å": 1.83, "largest_move_of_a_host_atom_Å": 0.71, "the_cell's_moment_μB": 0, "highest_filled_orbital": {"eV": 0.29, "percent_on_the_guest": 32}, "lowest_empty_orbital": {"eV": 1.27, "percent_on_the_guest": 7}}, "+1": {"nearest_atoms_Å": {"Hf": [3.15, 3.16, 3.16], "S": [3.21, 3.22, 3.23, 3.62, 3.62, 3.63, 3.63, 3.64, 3.65]}, "guest_off_its_site_Å": 0.64, "largest_move_of_a_host_atom_Å": 0.25, "the_cell's_moment_μB": 2, "moment_on_the_guest_μB": 0.81, "highest_filled_orbital": {"eV": 0.5, "percent_on_the_guest": 36}, "lowest_empty_orbital": {"eV": 1.09, "percent_on_the_guest": 34}}, "0": {"nearest_atoms_Å": {"Hf": [2.99, 3.0, 3.03], "S": [3.26, 3.31, 3.33, 3.59, 3.59, 3.67, 3.69, 3.71, 3.72]}, "guest_off_its_site_Å": 0.54, "largest_move_of_a_host_atom_Å": 0.17, "the_cell's_moment_μB": 1, "moment_on_the_guest_μB": 0.43, "highest_filled_orbital": {"eV": 0.79, "percent_on_the_guest": 40}, "lowest_empty_orbital": {"eV": 1.27, "percent_on_the_guest": 38}}, "-1": {"nearest_atoms_Å": {"Hf": [2.87, 2.89, 2.9], "S": [3.31, 3.33, 3.33]}, "guest_off_its_site_Å": 0.5, "largest_move_of_a_host_atom_Å": 0.1, "the_cell's_moment_μB": 0, "highest_filled_orbital": {"eV": 1.04, "percent_on_the_guest": 43}, "lowest_empty_orbital": {"eV": 1.49, "percent_on_the_guest": 1}}}}, "HSE06": {"moments_and_shares": "Hirshfeld's and Voronoi's, in our DFT code", "nearest_atoms_of_the_replaced_atom_Å": {"Hf": [2.54, 2.54, 2.54]}, "by_charge": {"+5": {"nearest_atoms_Å": {"S": [2.57, 2.61, 2.62, 2.82, 2.82]}, "guest_off_its_site_Å": 2.41, "largest_move_of_a_host_atom_Å": 0.73, "the_cell's_moment_μB": 0, "highest_filled_orbital": {"eV": -0.42, "percent_on_the_guest": 1}, "lowest_empty_orbital": {"eV": 1.46, "percent_on_the_guest": 16}}, "+4": {"nearest_atoms_Å": {"S": [2.66, 2.67, 2.77, 2.78, 2.89]}, "guest_off_its_site_Å": 2.13, "largest_move_of_a_host_atom_Å": 0.67, "the_cell's_moment_μB": 1, "moment_on_the_guest_μB": 0.3, "highest_filled_orbital": {"eV": 0.41, "percent_on_the_guest": 25}, "lowest_empty_orbital": {"eV": 1.3, "percent_on_the_guest": 25}}, "+3": {"nearest_atoms_Å": {"S": [2.71, 2.72, 2.79, 2.8, 3.26], "Hf": [3.26]}, "guest_off_its_site_Å": 1.84, "largest_move_of_a_host_atom_Å": 0.73, "the_cell's_moment_μB": 0, "highest_filled_orbital": {"eV": 0.39, "percent_on_the_guest": 27}, "lowest_empty_orbital": {"eV": 1.79, "percent_on_the_guest": 5}}, "+1": {"nearest_atoms_Å": {"Hf": [3.16, 3.16, 3.16], "S": [3.21, 3.23, 3.23, 3.61, 3.61, 3.62, 3.63, 3.63, 3.64]}, "guest_off_its_site_Å": 0.61, "largest_move_of_a_host_atom_Å": 0.27, "the_cell's_moment_μB": 2, "moment_on_the_guest_μB": 0.93, "highest_filled_orbital": {"eV": 0.59, "percent_on_the_guest": 31}, "lowest_empty_orbital": {"eV": 1.6, "percent_on_the_guest": 30}}, "0": {"nearest_atoms_Å": {"Hf": [3.0, 3.01, 3.04], "S": [3.26, 3.31, 3.33, 3.58, 3.58, 3.67, 3.68, 3.71, 3.71]}, "guest_off_its_site_Å": 0.53, "largest_move_of_a_host_atom_Å": 0.18, "the_cell's_moment_μB": 1, "moment_on_the_guest_μB": 0.47, "highest_filled_orbital": {"eV": 0.95, "percent_on_the_guest": 36}, "lowest_empty_orbital": {"eV": 1.82, "percent_on_the_guest": 32}}, "-1": {"nearest_atoms_Å": {"Hf": [2.88, 2.89, 2.9], "S": [3.32, 3.32, 3.33]}, "guest_off_its_site_Å": 0.49, "largest_move_of_a_host_atom_Å": 0.09, "the_cell's_moment_μB": 0, "highest_filled_orbital": {"eV": 1.18, "percent_on_the_guest": 37}, "lowest_empty_orbital": {"eV": 2.0, "percent_on_the_guest": 0}}}}, "DD-RSH-CAM": {"moments_and_shares": "Hirshfeld's and Voronoi's, in our DFT code", "nearest_atoms_of_the_replaced_atom_Å": {"Hf": [2.54, 2.54, 2.54]}, "by_charge": {"+5": {"nearest_atoms_Å": {"S": [2.58, 2.61, 2.61, 2.82, 2.82]}, "guest_off_its_site_Å": 2.4, "largest_move_of_a_host_atom_Å": 0.73, "the_cell's_moment_μB": 0, "highest_filled_orbital": {"eV": -0.42, "percent_on_the_guest": 1}, "lowest_empty_orbital": {"eV": 1.66, "percent_on_the_guest": 16}}, "+4": {"nearest_atoms_Å": {"S": [2.66, 2.67, 2.76, 2.77, 2.89]}, "guest_off_its_site_Å": 2.12, "largest_move_of_a_host_atom_Å": 0.68, "the_cell's_moment_μB": 1, "moment_on_the_guest_μB": 0.29, "highest_filled_orbital": {"eV": 0.44, "percent_on_the_guest": 25}, "lowest_empty_orbital": {"eV": 1.52, "percent_on_the_guest": 24}}, "+3": {"nearest_atoms_Å": {"S": [2.71, 2.72, 2.78, 2.8, 3.26], "Hf": [3.29]}, "guest_off_its_site_Å": 1.84, "largest_move_of_a_host_atom_Å": 0.75, "the_cell's_moment_μB": 0, "highest_filled_orbital": {"eV": 0.42, "percent_on_the_guest": 27}, "lowest_empty_orbital": {"eV": 2.01, "percent_on_the_guest": 5}}, "+1": {"nearest_atoms_Å": {"Hf": [3.17, 3.17, 3.17], "S": [3.2, 3.22, 3.22, 3.61, 3.61, 3.62, 3.62, 3.63, 3.63]}, "guest_off_its_site_Å": 0.62, "largest_move_of_a_host_atom_Å": 0.27, "the_cell's_moment_μB": 2, "moment_on_the_guest_μB": 0.92, "highest_filled_orbital": {"eV": 0.62, "percent_on_the_guest": 32}, "lowest_empty_orbital": {"eV": 1.81, "percent_on_the_guest": 30}}, "0": {"nearest_atoms_Å": {"Hf": [3.01, 3.02, 3.05], "S": [3.25, 3.3, 3.32, 3.58, 3.58, 3.67, 3.67, 3.7, 3.71]}, "guest_off_its_site_Å": 0.54, "largest_move_of_a_host_atom_Å": 0.19, "the_cell's_moment_μB": 1, "moment_on_the_guest_μB": 0.47, "highest_filled_orbital": {"eV": 0.99, "percent_on_the_guest": 35}, "lowest_empty_orbital": {"eV": 2.03, "percent_on_the_guest": 32}}, "-1": {"nearest_atoms_Å": {"Hf": [2.9, 2.91, 2.92], "S": [3.3, 3.31, 3.32]}, "guest_off_its_site_Å": 0.5, "largest_move_of_a_host_atom_Å": 0.09, "the_cell's_moment_μB": 0, "highest_filled_orbital": {"eV": 1.22, "percent_on_the_guest": 37}, "lowest_empty_orbital": {"eV": 2.21, "percent_on_the_guest": 0}}}}}, "structure": {"host": {"relaxed_in": "r²SCAN+rVV10", "relaxed_by": "our DFT code", "cell": {"a": 3.63, "c": 5.88}, "sites": [["Hf", "1a", 0, 0, 0], ["S", "2d", "1/3", "2/3", 0.2446]], "starting_structure": "a calculated one from the Materials Project"}, "defect_in_r²SCAN+rVV10": {"supercell_vectors_Å": [[10.891, 0.0, 0.0], [5.446, 9.432, 0.0], [0.0, 0.0, 11.76]], "the_16_nearest_atoms_from_the_guest_by_charge_Å": {"+5": [["S", -1.81, 1.05, 1.55], ["S", -0.12, -2.01, 1.7], ["S", 1.68, 1.12, 1.69], ["S", -2.12, -0.77, -1.69], ["S", -0.39, 2.22, -1.7], ["Hf", -0.11, 0.07, 3.42], ["Hf", -0.62, 0.36, -3.48], ["S", -0.32, -3.85, -1.56], ["S", 3.19, 2.22, -1.54], ["S", 3.46, -1.99, 1.53], ["S", -3.7, -2.02, 1.5], ["S", -0.08, 4.22, 1.51], ["Hf", 1.76, -3.11, 3.05], ["Hf", 3.58, 0.06, 3.05], ["Hf", 3.44, 0.34, -3.19], ["Hf", 1.43, -3.14, -3.22]], "+4": [["S", -0.25, -1.92, 1.86], ["S", 1.56, 1.2, 1.85], ["S", -2.25, -0.69, -1.48], ["S", -0.52, 2.3, -1.49], ["S", -1.97, 1.16, 1.78], ["Hf", -0.67, 0.4, -3.27], ["Hf", -0.27, 0.17, 3.52], ["S", -0.49, -3.77, -1.33], ["S", 3.05, 2.34, -1.33], ["S", 3.33, -1.9, 1.74], ["Hf", 1.29, -3.0, -2.94], ["Hf", 3.25, 0.41, -2.92], ["S", -3.86, -1.92, 1.71], ["S", -0.24, 4.33, 1.71], ["S", 1.36, 1.35, -4.27], ["S", -0.49, -1.83, -4.28]], "+3": [["S", -2.36, -0.58, -1.27], ["S", -0.66, 2.34, -1.29], ["S", -0.41, -1.83, 2.05], ["S", 1.4, 1.31, 2.05], ["Hf", -0.79, 0.48, -3.12], ["S", -2.21, 1.29, 2.03], ["Hf", -0.46, 0.29, 3.64], ["S", -0.68, -3.69, -1.08], ["S", 2.88, 2.46, -1.07], ["Hf", 1.13, -2.84, -2.62], ["Hf", 3.04, 0.48, -2.62], ["S", 3.15, -1.8, 1.99], ["S", -0.65, -1.78, -4.08], ["S", 1.23, 1.48, -4.07], ["Hf", -2.51, -2.77, -2.63], ["Hf", 1.16, 3.6, -2.61]], "+1": [["Hf", 0.01, -2.15, -2.31], ["Hf", -1.87, 1.09, -2.3], ["Hf", 1.89, 1.09, -2.28], ["S", 1.8, -1.04, 2.44], ["S", -1.81, -1.03, 2.45], ["S", -0.01, 2.1, 2.45], ["S", -3.55, 0.0, -0.7], ["S", -1.77, -3.08, -0.69], ["S", -1.79, 3.08, -0.7], ["S", 1.79, -3.09, -0.7], ["S", 1.8, 3.09, -0.69], ["S", 3.58, 0.0, -0.69], ["S", 0.02, 2.11, -3.59], ["S", 1.85, -1.05, -3.6], ["S", -1.82, -1.05, -3.61], ["Hf", 1.82, 1.07, 3.89]], "0": [["Hf", 0.07, -2.1, -2.12], ["Hf", -1.79, 1.14, -2.12], ["Hf", 1.87, 1.11, -2.11], ["S", -1.75, -0.99, 2.57], ["S", 1.85, -0.99, 2.56], ["S", 0.05, 2.14, 2.56], ["S", -1.76, -3.07, -0.59], ["S", -3.54, 0.05, -0.58], ["S", 1.88, -3.1, -0.58], ["S", 3.64, 0.06, -0.58], ["S", -1.76, 3.21, -0.58], ["S", 1.86, 3.17, -0.58], ["S", -1.77, -1.0, -3.47], ["S", 1.89, -1.01, -3.47], ["S", 0.05, 2.18, -3.47], ["Hf", 0.05, -2.06, 4.01]], "-1": [["Hf", 1.8, 1.03, -1.99], ["Hf", -1.83, 1.05, -1.98], ["Hf", -0.01, -2.12, -1.99], ["S", 1.77, -1.04, 2.6], ["S", -0.01, 2.07, 2.6], ["S", -1.8, -1.04, 2.6], ["S", 1.81, 3.16, -0.53], ["S", 3.64, -0.02, -0.54], ["S", -1.83, 3.17, -0.52], ["S", 1.83, -3.17, -0.52], ["S", -3.66, -0.01, -0.53], ["S", -1.84, -3.16, -0.53], ["S", -0.01, 2.11, -3.4], ["S", 1.82, -1.06, -3.4], ["S", -1.84, -1.06, -3.4], ["Hf", 1.81, 1.04, 4.05]]}}}, "notes": {"on all the methods": ["Charges from +5 to −1 were calculated, in a supercell of 54 atoms whose images lie 10.9 Å apart. There, at one mean-value k-point, away from Γ, VASP relaxed 95 defect structures with PBEsol, and then, with r²SCAN+rVV10, the best at each charge that the defect held. A relaxation stops, often at its first step in the second functional, once it is predicted to gain under 4 meV more in the first or 8 meV in the second (16 after its first step), and that gain is counted. One that runs out of steps may have up to 50 meV left. The size correction (after Kumagai and Oba) uses a static permittivity of 5 to 36 by axis. Of the structures in PBEsol, 52 began from random distortions, at charges of +5, +4, +3, +2, +1, 0 and −1, and five of these came to no usable end. Where PBEsol left other forms near the best there, the lowest few were relaxed in r²SCAN+rVV10 too. Last, eight in PBEsol began from the best structure of a nearby charge. That stage found no clearly lower state that is counted. Since the first supercell's size can decide between close structures, nine more of them, at charges of +5, +4 and +3, were relaxed in r²SCAN+rVV10 in a larger one too. No clearly lower state came of that.", "No charge more positive than +5 was calculated, though it may reach one, so a level may be missing, and the formation energy too high.", "At a charge of +4 it has moved so far that it is really an interstitial beside a vacancy.", "At a charge of +5 the larger supercell changed the energy by far more than is usual, so the two cells may have relaxed to different structures, and the energies and levels there are less sure.", "Only the nearest neighbours are listed, so longer bonds may be left out.", "Every value leaves out spin–orbit coupling, which in r²SCAN+rVV10 hardly changes the host's gap.", "The host was relaxed with its symmetry kept. On a coarser k-mesh that both codes took, VASP's gap with the supercell's PAW files differs from our DFT code's in HSE06 by −0.019 eV (−1.0%), and in DD-RSH-CAM by −0.070 eV (−3.4%). The conduction-band bottom is set by our DFT code's gap, so depths below it from VASP's cells would change by as much against VASP's own.", "DD-RSH-CAM's share of exact exchange comes from the electronic permittivity in r²SCAN, and wasn't made self-consistent. Fitted to the screening in the random-phase approximation on r²SCAN's bands, its inverse range is 1.31 Å⁻¹.", "The search can still miss a lower structure. In 91 settled defects of a random sample, twelve further random starting structures at each charge that they held lowered the least energy at some Fermi level by over 0.1 eV in 11, in r²SCAN's first supercell. The median of those falls was 0.4 eV (17% of the gap), and the largest 1.9 eV. Counting unstable charges too, 27 of 424 states fell by over 0.1 eV. This record's values include no such further random structures.", "To scale any error here, 0.1 eV is 5.4% of this crystal's gap in HSE06. The tests and other runs of ours that the methods' notes cite mostly used earlier builds of the programs."], "on r²SCAN+rVV10": ["Aligned by the mean electrostatic potential, HSE06's valence-band top lies 0.30 eV below r²SCAN+rVV10's, and its conduction-band bottom 0.20 eV above r²SCAN+rVV10's, whose gap is 1.35 eV with the supercell's settings. Unless it is said below, a deep level stays put while those edges move, so its depth changes by that edge's shift.", "With r²SCAN+rVV10, VASP also relaxed the states that are stable or nearly so in a larger supercell, of 108 atoms whose images lie 13.9 Å apart, and corrected them likewise. That changed their energies by +1.90 eV at +5, +1.03 eV at +4, +0.54 eV at +3, +0.20 eV at +2, +0.03 eV at +1, +0.03 eV at 0 and −0.12 eV at −1. In that cell they and the perfect crystal were last relaxed with four k-points in place of one, which by itself changed their energies by up to 0.03 eV. The results include those changes, while the structures and the relaxation that follows a capture are the first cell's. Any other charge takes the change of the nearest one that was repeated. Counting from the valence-band top, the first cell alone gave (+5/+3) at 1.02 eV; (+3/+1) at 1.13 eV; (+1/0) at 1.24 eV; (0/−1) at 1.48 eV. A still larger cell might move (+5/+4), (+4/+3), (+3/+1), (0/−1) and the formation energy by up to as much again, either way.", "The level (+3/+1) takes more than one electron at once, but there the charge +2 lies 0.03 eV higher, so near that a negative U isn't shown.", "At a charge of −1, it has 3 Hf at 2.87 to 2.90 Å and 3 S at 3.32 Å, where S had 3 Hf at 2.54 Å, and lies 0.5 Å off the site. At a charge of 0, with one unpaired electron and 55% of the atoms' spin on one Bi, it has 3 Hf at 2.99 to 3.03 Å and 5 S at 3.26 to 3.59 Å, where S had 3 Hf at 2.54 Å and 2 S at 3.63 Å, and lies 0.5 Å off the site. At a charge of +1, with two unpaired electrons and 55% of the atoms' spin on one Bi, it has 3 Hf at 3.16 Å and 9 S at 3.21 to 3.65 Å, where S had 3 Hf at 2.54 Å and 6 S at 3.63 Å, and lies 0.6 Å off the site. At a charge of +3, it has 5 S at 2.74 to 3.27 Å and 1 Hf at 3.25 Å, where S had 3 Hf at 2.54 Å (of which 2 Hf are now 4.04 Å away), and lies 1.8 Å off the site, and one Hf atom has moved 0.7 Å away from the defect's site. At a charge of +4, with one unpaired electron and 50% of the atoms' spin on one Bi and one Hf, it has 5 S at 2.68 to 2.90 Å, where S had 3 Hf at 2.54 Å (of which 3 Hf are now 3.37 to 4.39 Å away), and lies 2.1 Å off the site.", "The atoms then move, by 3.0 amu^½ Å in mass-weighted distance, and give 0.40 eV to phonons, so the emission peaks at 0.93 eV. Of that relaxation, 0.19 eV is the correction for the cell's size, mostly for the ions' polarisation beyond it. The motion and its forces are only those within the cell. By the forces that set off that motion, the phonons' mean energy is 22 meV, and so the Huang–Rhys factor is 18. That makes the band 0.22 eV wide at half its height in the cold, and 0.35 eV at 300 K. The two states' parabolas cross 0.55 eV up, which is the classical barrier to capture without light. Any error in HSE06's gap passes into these energies. Stiff modes rule the phonons' mean energy, so the Huang–Rhys factor is a lower bound. In our tests of an earlier version of this method in GaN, emission peaks were 0.15 to 0.9 eV too low, or 4 to 26% of its gap.", "At a charge of +3 at least one starting structure didn't settle, or moved atoms too far out for this cell, and is left out. Spin–orbit coupling is left out, and could move a level in the 6p shell of Bi by half an eV or more, though hardly one in its 6s shell. That near the valence-band top, and at so high a charge, (+5/+4) may not lie in the gap at all, given the error of the correction for the cell's size. At a charge of +5 the correction for the cell's size is 0.5 eV. It takes the charge as a point, and hasn't been tested here at so high a charge, so what rests on that state is less sure than usual.", "With the Fermi level less than 0.35 eV above the valence-band top its energy is below zero, so it would form until it had pushed the Fermi level back.", "The level (+5/+4) lies inside r²SCAN's own valence band, and would leave the gap if it moved with that edge to HSE06's. The charges +4 and 0 are stable by 0.10 eV at most, which is within this method's error, so they may not all be stable. Its structure at a charge of +5 isn't described here, and may differ by bonds that are broken or made.", "The chemical potentials rest on energies at 0 K in r²SCAN+rVV10, by our DFT code, of the elements, the host and any competing phases, each relaxed within its symmetry and searched for lower magnetic states in small cells. Those phases were picked from lists of known and predicted crystals by earlier calculations and learned potentials' estimates, so one may have been missed. Unmeasured cells that seem to be only the host with a little of the guest weren't counted.", "The potentials depend on a compound of which our lists have no measured structure. If it isn't really so stable, the defect would usually cost less."], "on HSE06": ["Our DFT code then relaxed the perfect cell and nine of the defect's structures in HSE06, on the same lattice but without dispersion forces. The perfect cell's atoms moved by up to 0.01 Å, which gained 0.01 eV, and the defect's structures were given the same moves beforehand. The valence-band top and the gap of 1.86 eV are HSE06's by our DFT code for the crystal's own cell, whose atoms were relaxed likewise, but on a k-mesh and with its symmetry kept. That widened the gap by 0.01 eV.", "At each structure's end our DFT code searched for a lower electronic state, with the net spin free. The atoms were held in that search, so it can miss a state that is lower only once they have moved. For the states that count it found none more than 0.03 eV lower.", "With r²SCAN+rVV10, VASP also relaxed the states that are stable or nearly so in a larger supercell, of 108 atoms whose images lie 13.9 Å apart, and corrected them likewise. That changed their energies by +1.90 eV at +5, +1.03 eV at +4, +0.54 eV at +3, +0.20 eV at +2, +0.03 eV at +1, +0.03 eV at 0 and −0.12 eV at −1. In that cell they and the perfect crystal were last relaxed with four k-points in place of one, which by itself changed their energies by up to 0.03 eV. HSE06 wasn't run in that cell, and its energies at those charges are given the same changes. A still larger cell might move a level by up to as much again, either way. Any other charge takes the change of the nearest one that was repeated.", "As the Fermi level rises through the gap, the defect's charge goes from +5 to +4, then +3, then +1, then 0, then −1. (+5/+4) lies 0.27 eV above the valence-band top and 1.60 eV below the conduction-band bottom. (+4/+3) lies 0.49 eV above the valence-band top and 1.38 eV below the conduction-band bottom. (+3/+1) lies 0.94 eV above the valence-band top and 0.93 eV below the conduction-band bottom. It takes more than one electron at once (negative U), and there the charge +2 lies 0.14 eV higher. (+1/0) lies 1.26 eV above the valence-band top and 0.61 eV below the conduction-band bottom. (0/−1) lies 1.35 eV above the valence-band top and 0.51 eV below the conduction-band bottom.", "At a charge of −1, it has 3 Hf at 2.89 Å and 3 S at 3.32 Å, where S had 3 Hf at 2.55 Å, and lies 0.5 Å off the site. At a charge of 0, with one unpaired electron and 46% of the atoms' spin on one Bi, it has 3 Hf at 3.00 to 3.04 Å and 5 S at 3.26 to 3.58 Å, where S had 3 Hf at 2.55 Å and 2 S at 3.63 Å, and lies 0.5 Å off the site. At a charge of +1, with two unpaired electrons and 46% of the atoms' spin on one Bi, it has 3 Hf at 3.16 Å and 9 S at 3.21 to 3.64 Å, where S had 3 Hf at 2.55 Å and 6 S at 3.63 Å, and lies 0.6 Å off the site. At a charge of +3, it has 5 S at 2.71 to 3.26 Å and 1 Hf at 3.26 Å, where S had 3 Hf at 2.55 Å (of which 2 Hf are now 4.03 Å away), and lies 1.8 Å off the site, and one Hf atom has moved 0.7 Å away from the defect's site. At a charge of +4, with one unpaired electron and 45% of the atoms' spin on one Bi and one Hf, it has 5 S at 2.66 to 2.89 Å, where S had 3 Hf at 2.55 Å (of which 3 Hf are now 3.40 to 4.40 Å away), and lies 2.1 Å off the site.", "The defect's own relaxation in HSE06 gained 0.03 eV at +5, 0.03 eV at +4, 0.03 eV at +3, 0.02 eV at +2, 0.02 eV at +1, 0.02 eV at 0 and 0.02 eV at −1.", "At a charge of −1 the defect can capture a hole from the valence-band top, which frees 1.35 eV. The atoms then move, by 3.2 amu^½ Å in mass-weighted distance, and give 0.41 eV to phonons, so the emission peaks at 0.94 eV. Of that relaxation, 0.20 eV is the correction for the cell's size, mostly for the ions' polarisation beyond it. The motion and its forces are only those within the cell. By the forces that set off that motion, the phonons' mean energy is 23 meV, and so the Huang–Rhys factor is 18. That makes the band 0.23 eV wide at half its height in the cold, and 0.36 eV at 300 K. The two states' parabolas cross 0.54 eV up, which is the classical barrier to capture without light. Any error in HSE06's gap passes into these energies. Stiff modes rule the phonons' mean energy, so the Huang–Rhys factor is a lower bound. This hybrid's light, as it's calculated here, wasn't checked against measurement.", "At a charge of +3 at least one starting structure didn't settle, or moved atoms too far out for this cell, and is left out. Spin–orbit coupling is left out, and could move a level in the 6p shell of Bi by half an eV or more, though hardly one in its 6s shell. That near the valence-band top, and at so high a charge, (+5/+4) may not lie in the gap at all, given the error of the correction for the cell's size. At a charge of +5 the correction for the cell's size is 0.1 eV. It takes the charge as a point, and hasn't been tested here at so high a charge, so what rests on that state is less sure than usual.", "The charges +4 and 0 are stable by 0.11 eV at most, which is within this method's error, so they may not all be stable."], "on DD-RSH-CAM": ["Our DFT code then relaxed the perfect cell and nine of the defect's structures in DD-RSH-CAM, on the same lattice but without dispersion forces. The perfect cell's atoms moved by up to 0.01 Å, which gained 0.02 eV, and the defect's structures were given the same moves beforehand. The valence-band top and the gap of 2.07 eV are DD-RSH-CAM's by our DFT code for the crystal's own cell, whose atoms were relaxed likewise, but on a k-mesh and with its symmetry kept. That hardly changed the gap. DD-RSH-CAM's share of exact exchange falls from 100% at short range to 13% at long range, which is the inverse of the crystal's electronic permittivity, and is half way between at 0.4 Å. Where a band edge is made of d levels whose shell isn't full, DD-RSH-CAM's gap can be far too wide: by 1 to 3 eV in the monoxides from MnO to NiO (Liu et al., 2020, J. Phys.: Condens. Matter 32, 015502). In our tests it is 0.7 eV too wide in TiO₂, whose shell is empty, and in LiCoO₂, whose cobalt has no moment, it is 6.5 eV where HSE06 gives 4.2.", "At each structure's end our DFT code searched for a lower electronic state, with the net spin free. The atoms were held in that search, so it can miss a state that is lower only once they have moved. For the states that count it found none more than 0.03 eV lower.", "With r²SCAN+rVV10, VASP also relaxed the states that are stable or nearly so in a larger supercell, of 108 atoms whose images lie 13.9 Å apart, and corrected them likewise. That changed their energies by +1.90 eV at +5, +1.03 eV at +4, +0.54 eV at +3, +0.20 eV at +2, +0.03 eV at +1, +0.03 eV at 0 and −0.12 eV at −1. In that cell they and the perfect crystal were last relaxed with four k-points in place of one, which by itself changed their energies by up to 0.03 eV. DD-RSH-CAM wasn't run in that cell, and its energies at those charges are given the same changes. A still larger cell might move a level by up to as much again, either way. Any other charge takes the change of the nearest one that was repeated.", "As the Fermi level rises through the gap, the defect's charge goes from +5 to +4, then +3, then +1, then 0, then −1. (+5/+4) lies 0.37 eV above the valence-band top and 1.70 eV below the conduction-band bottom. (+4/+3) lies 0.61 eV above the valence-band top and 1.46 eV below the conduction-band bottom. (+3/+1) lies 1.08 eV above the valence-band top and 0.98 eV below the conduction-band bottom. It takes more than one electron at once (negative U), and there the charge +2 lies 0.15 eV higher. (+1/0) lies 1.38 eV above the valence-band top and 0.68 eV below the conduction-band bottom. (0/−1) lies 1.47 eV above the valence-band top and 0.59 eV below the conduction-band bottom.", "That puts (+5/+4) 1.62 eV, (+4/+3) 1.41 eV, (+3/+1) 0.98 eV, (+1/0) 0.60 eV and (0/−1) 0.52 eV below HSE06's conduction-band bottom.", "At a charge of −1, it has 3 Hf at 2.91 Å and 3 S at 3.31 Å, where S had 3 Hf at 2.55 Å, and lies 0.5 Å off the site. At a charge of 0, with one unpaired electron and 46% of the atoms' spin on one Bi, it has 3 Hf at 3.01 to 3.05 Å and 7 S at 3.25 to 3.67 Å, where S had 3 Hf at 2.55 Å and 4 S at 3.63 Å, and lies 0.5 Å off the site. At a charge of +1, with two unpaired electrons and 46% of the atoms' spin on one Bi, it has 3 Hf at 3.17 Å and 9 S at 3.20 to 3.63 Å, where S had 3 Hf at 2.55 Å and 6 S at 3.63 Å, and lies 0.6 Å off the site. At a charge of +3, it has 5 S at 2.71 to 3.26 Å and 1 Hf at 3.29 Å, where S had 3 Hf at 2.55 Å (of which 2 Hf are now 4.04 Å away), and lies 1.8 Å off the site, and one Hf atom has moved 0.7 Å away from the defect's site. At a charge of +4, with one unpaired electron and 44% of the atoms' spin on one Bi and one Hf, it has 5 S at 2.66 to 2.89 Å, where S had 3 Hf at 2.55 Å (of which 3 Hf are now 3.41 to 4.40 Å away), and lies 2.1 Å off the site.", "The defect's own relaxation in DD-RSH-CAM gained 0.02 eV at +5, 0.03 eV at +4, 0.02 eV at +3, 0.01 eV at +2, 0.01 eV at +1, 0.01 eV at 0 and 0.01 eV at −1.", "At a charge of −1 the defect can capture a hole from the valence-band top, which frees 1.47 eV. The atoms then move, by 3.2 amu^½ Å in mass-weighted distance, and give 0.39 eV to phonons, so the emission peaks at 1.08 eV. Of that relaxation, 0.19 eV is the correction for the cell's size, mostly for the ions' polarisation beyond it. The motion and its forces are only those within the cell. By the forces that set off that motion, the phonons' mean energy is 23 meV, and so the Huang–Rhys factor is 17. That makes the band 0.22 eV wide at half its height in the cold, and 0.34 eV at 300 K. The two states' parabolas cross 0.76 eV up, which is the classical barrier to capture without light. Any error in DD-RSH-CAM's gap passes into these energies. Stiff modes rule the phonons' mean energy, so the Huang–Rhys factor is a lower bound. This hybrid's light, as it's calculated here, wasn't checked against measurement.", "At a charge of +3 at least one starting structure didn't settle, or moved atoms too far out for this cell, and is left out. Spin–orbit coupling is left out, and could move a level in the 6p shell of Bi by half an eV or more, though hardly one in its 6s shell. At a charge of +5 the correction for the cell's size is 0.1 eV. It takes the charge as a point, and hasn't been tested here at so high a charge, so what rests on that state is less sure than usual.", "The charge 0 is stable by only 0.05 eV, which is within this method's error, so it may not be stable at all."]}, "run_times": ["HSE06 single point, with a search for lower states, in our DFT code, 2 runs (54 atoms): 207 to 744 s each on 8 vCPUs (AMD EPYC, Intel Xeon).", "HSE06 relaxation, with a search for lower states, in our DFT code, 10 runs (54 atoms): 173 to 2,292 s each on 8 vCPUs (AMD EPYC, Intel Xeon).", "HSE06 band edges of the host in our DFT code (3 atoms): 7 s on 16 vCPUs (AMD EPYC).", "HSE06 relaxation of the host's own cell in our DFT code (3 atoms): 13 s on 8 vCPUs (Intel Xeon).", "HSE06 band edges of the host in our DFT code (3 atoms): 11 s on 8 vCPUs (AMD EPYC).", "DD-RSH-CAM single point, with a search for lower states, in our DFT code, 2 runs (54 atoms): 289 to 746 s each on 8 vCPUs (AMD EPYC, Intel Xeon).", "DD-RSH-CAM relaxation, with a search for lower states, in our DFT code, 10 runs (54 atoms): 166 to 2,445 s each on 8 vCPUs (AMD EPYC, Intel Xeon).", "DD-RSH-CAM band edges of the host in our DFT code (3 atoms): 7 s on 16 vCPUs (AMD EPYC).", "DD-RSH-CAM relaxation of the host's own cell in our DFT code (3 atoms): 11 s on 8 vCPUs (AMD EPYC).", "DD-RSH-CAM band edges of the host in our DFT code (3 atoms): 16 s on 8 vCPUs (Intel Xeon).", "HSE06 single point of a reference in our DFT code, 2 runs (2 to 32 atoms): 16 to 44 s each on 8 vCPUs (AMD EPYC).", "r²SCAN+rVV10 single point, with a search for lower states, in our DFT code, 7 runs (54 atoms): 53 to 427 s each on 8 vCPUs (AMD EPYC, Intel Xeon).", "r²SCAN+rVV10 single point of a reference in our DFT code, 2 runs (2 to 32 atoms): 5 to 6 s each on 8 vCPUs (AMD EPYC, Intel Xeon).", "G₀W₀ of the host in our DFT code (3 atoms): 8 s on 16 vCPUs (AMD EPYC).", "G₀W₀ of a doped supercell in our DFT code, 3 runs (54 atoms): 73 to 92 s each on 16 vCPUs (AMD EPYC)."]}